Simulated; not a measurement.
{"formula": "Cu4Ti7S16", "space_group": "R3m", "property": "relaxed structure and formation energy", "method": {"name": "r²SCAN", "program": "dft", "known_error": "On compounds other than oxides and halides in our tests, it missed measured formation enthalpies by 0.06 eV per atom and volumes by 1.6% on average. Its competing phases and elements may have used any of our builds. Put on one zero, their energies agreed within 0.13 meV per atom in nine of ten, but about one magnetic run in fifty ended in another state."}, "notes": ["A learned potential took the relaxation's first steps, and DFT finished it. No distortion of lower symmetry was looked for, except any that an order of spins or orbitals brings, so the crystal may be unstable against one.", "The hull is built from a list of measured and predicted phases of these elements, in the same method. Most of those were relaxed by a learned potential and then loosely by DFT, which in a few left the potential's cell as it was.", "In our tests the cohesive energies of 22 transition metals missed by 0.4 eV per atom on average, and a compound carries its elements' errors in proportion.", "A label such as Cu1 counts that element's sites, in the structure's order.", "The formation energy is relative to fcc Cu, ω-Ti (lower in r²SCAN than its usual form) and orthorhombic S₈.", "Our list of phases has no other structure of this formula, so none was compared.", "r²SCAN puts Cu's and Ag's filled d levels too high, so such a compound's gap is typically 0.6 to 1.1 eV too narrow, and can close."], "caution": "Some of these results are doubtful; see the notes after them.", "structure": {"cell": {"a": 7.036, "c": 34.608}, "sites": [["Cu", "3a", 0, 0, 0], ["Cu", "3a", 0, 0, 0.1221], ["Cu", "3a", 0, 0, 0.3108], ["Cu", "3a", 0, 0, 0.6218], ["Ti", "3a", 0, 0, 0.8157], ["Ti", "9b", 0.1627, 0.8373, 0.3939], ["Ti", "9b", 0.1677, 0.8323, 0.8944], ["S", "3a", 0, 0, 0.1875], ["S", "3a", 0, 0, 0.4337], ["S", "3a", 0, 0, 0.6879], ["S", "3a", 0, 0, 0.9342], ["S", "9b", 0.1574, 0.8426, 0.7689], ["S", "9b", 0.16, 0.84, 0.2667], ["S", "9b", 0.1726, 0.8274, 0.5203], ["S", "9b", 0.1727, 0.8273, 0.0215]], "relaxed_in": "r²SCAN", "before_relaxation": {"source": "a guess, made by putting other elements into another crystal's structure, and relaxing or resizing it with learned potentials", "space_group": "R3m", "cell": {"a": 7.038, "c": 34.617}, "sites": [["Cu", "3a", 0, 0, 0], ["Cu", "3a", 0, 0, 0.1231], ["Cu", "3a", 0, 0, 0.3108], ["Cu", "3a", 0, 0, 0.6238], ["Ti", "3a", 0, 0, 0.8163], ["Ti", "9b", 0.1621, 0.8379, 0.3947], ["Ti", "9b", 0.1668, 0.8332, 0.8948], ["S", "3a", 0, 0, 0.1882], ["S", "3a", 0, 0, 0.4348], ["S", "3a", 0, 0, 0.6894], ["S", "3a", 0, 0, 0.9347], ["S", "9b", 0.158, 0.842, 0.7696], ["S", "9b", 0.161, 0.839, 0.2672], ["S", "9b", 0.1715, 0.8285, 0.5205], ["S", "9b", 0.1729, 0.8271, 0.0217]]}}, "values": {"formation_energy_eV_per_atom": -1.25, "energy_above_hull_meV_per_atom": 0, "cohesive_energy_eV_per_atom": 4.79, "band_gap_eV": 0.0, "states_at_fermi_level_per_eV_per_atom": 0.11, "unenhanced_sommerfeld_coefficient_mJ_per_K2_per_mol_of_atoms": 0.26, "density_g_per_cm3": 3.7, "volume_Å3_per_atom": 18.32, "magnetic_order": "none", "dimensions_of_bonding": 3, "is_polar": true, "nearest_neighbours_Å": {"Cu–S": 2.23, "Ti–S": 2.36}, "neighbours": {"Cu1, Cu2 and Cu4": "4 S at 2.23 to 2.29 Å [CuS₄ tetrahedron]", "Cu3": "6 S at 2.48 Å [CuS₆ octahedron, angles 86 to 94°]", "Ti1, Ti2 and Ti3": "6 S at 2.36 to 2.51 Å [TiS₆ octahedron, angles 83 to 93°]", "S1, S3, S4 and S5": "1 Cu at 2.25 to 2.29 Å and 3 Ti at 2.45 to 2.51 Å", "S2 and S7": "3 Ti at 2.36 to 2.45 Å", "S6 and S8": "2 Cu at 2.23 to 2.48 Å and 2 Ti at 2.39 to 2.40 Å"}, "shortest_distances_of_other_pairs_Å": {"Ti–Ti": 3.41, "Cu–Ti": 3.49}, "lowest_mixture_of_other_formulas": [{"formula": "CuTi4S8", "space_group": "F-43m", "share_of_atoms": 0.722, "formation_energy_eV_per_atom": -1.427, "structure_is_by_analogy": true}, {"formula": "CuS", "space_group": "R-3m", "share_of_atoms": 0.148, "formation_energy_eV_per_atom": -0.293, "structure_is_from": "our own calculations"}, {"formula": "CuTi2S4", "space_group": "Fd-3m", "share_of_atoms": 0.13, "formation_energy_eV_per_atom": -1.359, "structure_is_from": "the Materials Project"}], "energy_above_that_mixture_meV_per_atom": 0}, "notes_on_the_results": {"notes": ["The states at the Fermi level are averaged over about 0.1 eV. Its bands overlap so little that this average may be what gives it most of them, so they and the Sommerfeld coefficient are only rough.", "Through their 4 S, Cu1 and Cu4 each share corners with 3 Cu (Cu–S–Cu 122 to 123°) and 9 Ti. Through its 4 S, Cu2 shares corners with 12 Ti. Through its 6 S, Cu3 shares edges with 6 Ti, and corners with 6 Cu (Cu–S–Cu 122 to 123°). Through its 6 S, Ti1 shares edges with 6 Ti, and corners with 3 Cu. Through its 6 S, Ti2 shares edges with 1 Cu and 5 Ti, and corners with 5 Cu. Through its 6 S, Ti3 shares edges with 1 Cu and 5 Ti, and corners with 4 Cu.", "The CuS in the mixture lies 8 meV per atom below a measured form, which is in space group P6_3/mmc (COD 9009723).", "The relaxed crystal is itself among the listed phases, one built by analogy with a form of Cu₄Sn₇S₁₆.", "No lower state came from starting with parallel spins.", "It has no gap, as the valence and conduction bands overlap, by at least 0.08 eV."]}, "run_times": {"relaxation_and_ground_state": ["The learned potential PET-MAD, first guess at the structure, which DFT may not use (27 atoms): 15 s on 4 vCPUs (Intel Xeon).", "r²SCAN single point, 2 runs (27 atoms): 32 s (64 k-points, light settings) and 70 s (25 k-points, spin-polarised) on 4 vCPUs (AMD EPYC).", "r²SCAN single point, 3 runs (27 atoms): from 15 s (64 k-points, spin-polarised, light settings) to 31 s (196 k-points) on 16 vCPUs (AMD EPYC), summing to 62 s.", "r²SCAN relaxation (27 atoms, 108 k-points, 6 steps): 34 s on 16 vCPUs (AMD EPYC).", "r²SCAN single point with band energies, 4 runs (27 atoms, 108 k-points): from 18 s (bands at 19 k-points) to 68 s (bands at 180 k-points) on 16 vCPUs (AMD EPYC), summing to 2.8 min.", "Together these used 78 vCPU-minutes."]}}